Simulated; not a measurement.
{"formula": "Cs4Zn3F10", "space_group": "Cmce", "property": "refractive index and optical absorption", "method": {"name": "r²SCAN by independent particles, moved to HSE06's gap, without excitons, local fields, phonons or spin–orbit coupling", "program": "dft", "known_error": "In our tests on 54 crystals with direct gaps over 1.2 eV, it missed the refractive index measured below the gap by 3% on average, while Abbe numbers were about a quarter too high, and absorption near the edge was often only half the measured."}, "notes": ["The onsets rest on HSE06's gap, which is too narrow in such halides, and leave out excitons, which lower a real edge and so take back part of that error. In our tests on five, that gap lay from 1.5 eV under the measured edge of absorption to 0.3 above it.", "The remaining notes are on the crystal's structure and ground state.", "The gap of a halide in r²SCAN is typically 25 to 35% too narrow, by our tests."], "structure": {"cell": {"a": 6.199, "b": 14.524, "c": 13.796}, "sites": [["Cs", "8f", 0, 0.0446, 0.3612], ["Cs", "8f", 0, 0.2442, 0.1091], ["Zn", "4a", 0, 0, 0], ["Zn", "8f", 0, 0.1208, 0.8444], ["F", "8e", 0.25, 0.3873, 0.25], ["F", "8f", 0, 0.0247, 0.145], ["F", "8f", 0, 0.2467, 0.352], ["F", "16g", 0.2143, 0.0995, 0.9626]], "relaxed_in": "r²SCAN", "starting_structure": "a measured one from the Crystallography Open Database"}, "values": {"refractive_index_at_long_wavelengths": 1.52, "electronic_permittivity": 2.3, "refractive_index_at_589_nm": 1.52, "refractive_index_at_589_nm_by_polarisation": {"along a": 1.52, "along b": 1.53, "along c": 1.52}, "birefringence_at_long_wavelengths": 0.002, "birefringence_at_589_nm": 0.002, "abbe_number": 86, "onset_of_direct_absorption_at_1_per_μm_eV": 7.8, "onset_above_band_gap_eV": 0.63, "onset_of_direct_absorption_at_10_per_μm_eV": 8.82, "direct_absorption_at_589_nm_per_μm": 0, "efficiency_of_an_ideal_solar_cell_0.5_μm_thick_by_direct_absorption_percent": 0.0}, "ground_state": {"method": "r²SCAN", "program": "dft", "energy_above_hull_meV_per_atom": 0, "magnetic_order": "none"}, "notes_on_the_results": {"notes": ["Every transition is moved up by 1.57 eV, which makes the least direct gap 7.17 eV, as in HSE06. That is also its band gap, to within 0.02 eV.", "The transition across r²SCAN's least direct gap, at Γ, is weak: its Kane energy 2|p|²/m is 0.02 eV, as a mean over polarisations (0.00 along a, 0.00 along b and 0.06 along c). That is summed over the 2 transitions within about 0.03 eV of the lowest. The first transition at that point whose mean Kane energy is 1 eV or more lies 1.25 eV higher.", "Direct absorption that is under 1 per μm, but can still matter in a thick piece, begins at the least direct gap of 7.17 eV.", "Some polarisation reaches 1 per μm at 7.72 eV, and at 7.94 eV all of them do, a spread of 0.22 eV. By axis, it is first reached at 7.73 eV along a, 7.72 eV along b and 7.94 eV along c.", "Up to 14 eV, the mean ε₂, smoothed by 0.1 eV, has peaks of 1.6 at 10.7 eV and 1.4 at 11.8 eV."]}, "run_times": {"this_property": ["HSE06 single point with band energies (34 atoms, 12 k-points, bands at 4 k-points): 33 s on 16 vCPUs (AMD EPYC).", "r²SCAN single point with independent-particle optics (34 atoms, 24 k-points, 273 bands, k·p interpolation between the k-points): 2.9 min on 4 vCPUs (AMD EPYC).", "r²SCAN single point with independent-particle optics (34 atoms, 24 k-points, 1 k-point for the optics, 81 empty bands): 75 s on 4 vCPUs (AMD EPYC).", "Together these used 25 vCPU-minutes."]}}